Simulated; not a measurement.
{"formula": "Zr8Co2IrCu", "space_group": "C222", "property": "surface energy and work function", "of": {"face": "(1 1 0)", "terminations": ["Zr, with Zr2CoIr at 0.80 Å beneath it as cut", "Zr, with Zr2CoCu at 0.77 Å beneath it as cut"]}, "method": {"name": "r²SCAN on a slab", "program": "dft", "known_error": "In our r²SCAN tests on four faces of Fe and Ni, work functions were 0.25 to 1.0 eV too low, and Fe's mean surface energy matched measurement; other magnets' are untested."}, "notes": ["The slab was started in the crystal's magnetic order, and no other was tried at the face.", "The surface stress is rough: in our test on one face of a metal, it went from 0.8 to 1.9 N/m with the mesh and the thickness.", "The moments are sizes, for each element's outermost atoms, however deep those lie. Each is within a sphere whose radius is about 0.4 of its atom's shortest bond, so a change in that bond at the face changes the value by that alone.", "The cut breaks 33.0 Zr–Zr (3.09 to 3.54 Å), 8.2 Zr–Co (2.73 to 2.79 Å), 4.1 Zr–Cu (2.77 to 2.78 Å), 4.1 Zr–Ir (2.75 to 2.79 Å), 2.1 Co–Cu (2.76 Å) and 2.1 Co–Ir (2.76 Å) bonds per nm², for the two new faces together.", "The slab's two sides differ, so its energy and stress are their means, and any pair of numbers is in the order of the terminations.", "The slab is bare and stoichiometric. A learned potential (PET-OMat) chose its cut and starting positions, from which r²SCAN relaxed it, with its middle held. A reconstruction may have been missed, and no other thickness was tried.", "The values leave out spin–orbit coupling.", "The remaining notes are on the crystal's structure and ground state.", "r²SCAN puts the magnetic metals Cr, Fe and Co too low in energy beside many of their compounds, so one that has been made can seem unstable, most of all where that element is among its competing phases.", "r²SCAN can give a metal moments that are too large, or that the real one lacks, and can choose the wrong order."], "caution": "Some of these results are doubtful; see the notes after them.", "values": {"mean_surface_energy_J_per_m2": 1.92, "work_function_eV": [3.78, 3.7], "mean_tensile_surface_stress_averaged_over_directions_N_per_m": 1.5, "outer_atoms_move_out_from_slab_middle_A": [{"Zr": -0.2}, {"Zr": -0.23}], "moment_within_spheres_of_topmost_atoms_μB": [{"Co": 1.17}, {"Co": 0.84}], "their_moment_within_spheres_in_the_crystal_μB": [{"Co": 1.19}, {"Co": 0.74}]}, "structure": {"cell": {"a": 5.512, "b": 9.23, "c": 9.031}, "sites": [["Zr", "4k", 0.25, 0.25, 0.5778], ["Zr", "4k", 0.25, 0.25, 0.9181], ["Zr", "8l", 0.2471, 0.0839, 0.2477], ["Co", "2a", 0, 0, 0], ["Co", "2c", 0.5, 0, 0.5], ["Ir", "2b", 0, 0.5, 0], ["Cu", "2d", 0, 0, 0.5]], "relaxed_in": "r²SCAN", "starting_structure": "a calculated one, made by putting other elements into a structure from the Materials Project or the Crystallography Open Database and relaxing it with the learned potential PET-OMat", "slab": {"atoms": 36, "thickness_A": 14.2, "surface_cell": {"a": 5.38, "b": 9.03, "gamma": 90.0}}}, "ground_state": {"method": "r²SCAN", "program": "dft", "energy_above_hull_meV_per_atom": 48, "magnetic_order": "ferrimagnetic"}, "notes_on_the_results": {"notes": ["Another cut of this face, which the learned potential puts about as low or lower, wasn't calculated to the end or failed a check."]}, "run_times": {"this_property": ["The learned potential PET-OMat, first guess at the structure, which DFT may not use (12 atoms): 7 s on 4 vCPUs (AMD EPYC).", "The learned potential PET-OMat, screening and relaxations of candidate slabs, 4 runs (at most 96 atoms): from 38 s (1 face) to 3.4 min (12 faces) on 16 vCPUs, summing to 5.8 min.", "r²SCAN relaxation in a fixed cell, 6 runs (spin-polarised, cell with vacuum): from 5.3 min (24 atoms, 49 k-points, 6 steps) to 55 min (72 atoms, 16 k-points, 9 steps) on 16 vCPUs (Intel Xeon), summing to 99 min.", "r²SCAN single point, 11 runs (spin-polarised): from 1.7 min (12 atoms, 968 k-points) to 28 min (72 atoms, 36 k-points, cell with vacuum) on 16 vCPUs, summing to 1.7 h.", "Together these used 55 vCPU-hours.", "These runs were for 6 cuts of its faces together."]}}